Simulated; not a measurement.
{"formula": "Cu2MgSnTe4", "space_group": "P-42m", "property": "surface energy and work function", "of": {"face": "(0 0 1)", "termination": "half a plane of Cu, with 2 Te at 1.35 Å beneath it as cut"}, "method": {"name": "r²SCAN+rVV10 on a slab", "program": "dft", "known_error": "In our r²SCAN tests, work functions were 0.2 eV too low on average and up to 0.7 (37 faces of 16 crystals), and five elements' mean surface energies within 21% of measurement; compounds' are untested."}, "notes": ["The surface stress is rough: in our test on one face of a metal, it went from 0.8 to 1.9 N/m with the mesh and the thickness.", "The cut leaves half of one plane on each side, and a face that ends in a whole plane can have very different values.", "The cut breaks 10.5 Cu–Te (2.57 Å) bonds per nm², for the two new faces together.", "The slab is bare and stoichiometric. A learned potential (PET-OMat) chose its cut and starting positions, from which r²SCAN+rVV10 relaxed it. A reconstruction may have been missed, and no other thickness was tried.", "The values leave out spin–orbit coupling.", "The remaining notes are on the crystal's structure and ground state.", "r²SCAN+rVV10 puts Cu's and Ag's filled d levels too high, so such a compound's gap is typically 0.6 to 1.1 eV too narrow, and can close."], "caution": "Some of these results are doubtful; see the notes after them.", "structure": {"cell": {"a": 6.187, "c": 6.165}, "sites": [["Cu", "2e", 0.5, 0, 0], ["Mg", "1b", 0.5, 0.5, 0.5], ["Sn", "1c", 0, 0, 0.5], ["Te", "4n", 0.2534, 0.2534, 0.2196]], "relaxed_in": "r²SCAN+rVV10", "starting_structure": "a calculated one from the Open Quantum Materials Database", "slab": {"atoms": 24, "thickness_A": 18.5, "surface_cell": {"a": 6.19, "b": 6.19, "gamma": 90.0}}}, "values": {"surface_energy_J_per_m2": 0.4, "work_function_eV": 4.91, "tensile_surface_stress_averaged_over_directions_N_per_m": 0.1, "outer_atoms_move_out_from_slab_middle_A": {"Cu": -1.35}}, "ground_state": {"method": "r²SCAN+rVV10", "program": "dft", "energy_above_hull_meV_per_atom": 35, "magnetic_order": "none"}, "notes_on_the_results": {"notes": ["Relaxing moves Cu atoms by up to 1.3 Å, so the values are of a face that has rearranged, and may no longer end as it was cut.", "The atoms of so soft a crystal can stay where the learned potential left them, with forces under the limit, so the outer atoms' moves are unsure."]}, "run_times": {"this_property": ["The learned potential PET-OMat, first guess at the structure, which DFT may not use (8 atoms): 7 s on 4 vCPUs (Intel Xeon).", "The learned potential PET-OMat, screening and relaxations of candidate slabs, 3 runs (at most 112 atoms): from 32 s (1 face) to 4.1 min (13 faces) on 16 vCPUs (AMD EPYC), summing to 6.3 min.", "r²SCAN+rVV10 relaxation in a fixed cell, 3 runs (cell with vacuum): from 46 s (24 atoms, 36 k-points, 4 steps) to 2.1 min (48 atoms, 18 k-points, 6 steps) on 16 vCPUs (AMD EPYC), summing to 3.8 min.", "r²SCAN+rVV10 single point, 6 runs: from 14 s (8 atoms, 891 k-points) to 3.0 min (48 atoms, 45 k-points, cell with vacuum) on 16 vCPUs, summing to 6.2 min.", "r²SCAN+rVV10 single point with band energies, 2 runs (cell with vacuum): 53 s (24 atoms, 81 k-points, bands at 11 k-points) and 1.8 min (48 atoms, 45 k-points, bands at 14 k-points) on 16 vCPUs (AMD EPYC).", "Together these used 5.1 vCPU-hours.", "These runs were for 3 cuts of its faces together."]}}